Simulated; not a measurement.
{"formula": "In2AlAsSe3", "space_group": "Cm", "property": "Seebeck coefficient against doping and temperature", "of": {"carriers": "electrons"}, "method": {"name": "Boltzmann equation at a constant relaxation time, on HSE06's bands with spin–orbit coupling, as our own script fitted them to its levels and r²SCAN's", "program": "The DFT code and BoltzTraP2 26.3.1", "known_error": "In our tests on 16 doped crystals with gaps under 1 eV in r²SCAN, it missed 66 measured coefficients by 20 μV/K in the median, and nine in ten by under 70."}, "notes": ["BoltzTraP2 interpolated the bands from 408 k-points that symmetry leaves distinct, and misses further points near the edges by about 1 meV.", "Each mass is that of one parabolic band with as many electrons and the same conductivity or Seebeck coefficient.", "The values without an axis are for grains of all orientations side by side. In so low a symmetry the axes are the conductivity's principal ones, which are found anew at each doping and temperature.", "While one sign of carrier conducts, the coefficient depends on how the relaxation time changes with energy, and not on its length. The second set of values has scattering in proportion to the density of states, which in doped crystals missed measurements by more, nearly always falling short, and sometimes had the wrong sign.", "Doping only moves the Fermi level in the static crystal's bands, which is crude at 10²¹ per cm³. Phonon drag and polarons are left out, and whether the crystal can be so doped or so heated isn't calculated."], "caution": "Some of these results are doubtful; see the notes after them.", "structure": {"cell": {"a": 13.566, "b": 4.05, "c": 7.021, "beta": 99.1}, "sites": [["In", "2a", 0, 0, 0], ["In", "2a", 0.2593, 0, 0.727], ["Al", "2a", 0.4927, 0, 0.4939], ["As", "2a", 0.0625, 0, 0.6678], ["Se", "2a", 0.3204, 0, 0.4061], ["Se", "2a", 0.5778, 0, 0.211], ["Se", "2a", 0.8061, 0, 0.9679]], "relaxed_in": "r²SCAN+rVV10", "starting_structure": "a calculated one, made by putting other elements into a structure from the Materials Project or the Crystallography Open Database and relaxing it with the learned potential PET-OMat"}, "values": {"net_doping_per_cm3": [1e+18, 1e+19, 1e+20, 1e+21], "seebeck_coefficient_microvolt_per_K": {"300 K": [-257, -97, -27, null], "600 K": [-349, -167, -60, null], "900 K": [-409, -221, -95, null]}, "seebeck_coefficient_with_scattering_by_density_of_states_microvolt_per_K": {"300 K": [-207, -60, 0, null], "600 K": [-292, -114, -2, null], "900 K": [-343, -156, -13, null]}, "seebeck_coefficient_by_axis_microvolt_per_K": {"best conducting": {"300 K": [-257, -97, -29, null], "600 K": [-350, -168, -65, null], "900 K": [-412, -224, -104, null]}, "second": {"300 K": [-258, -98, -29, null], "600 K": [-351, -169, -63, null], "900 K": [-412, -224, -101, null]}, "third": {"300 K": [-256, -95, -21, null], "600 K": [-345, -163, -43, null], "900 K": [-400, -210, -67, null]}}, "conductivity_over_relaxation_time_1e18_per_ohm_m_s": {"300 K": [0.17, 1.6, 11, null], "600 K": [0.16, 1.5, 11, null], "900 K": [0.15, 1.4, 10, null]}, "conductivity_over_relaxation_time_by_axis_1e18_per_ohm_m_s": {"best conducting": {"300 K": [0.2, 1.9, 13, null], "600 K": [0.18, 1.7, 13, null], "900 K": [0.17, 1.6, 13, null]}, "second": {"300 K": [0.19, 1.8, 13, null], "600 K": [0.18, 1.7, 13, null], "900 K": [0.17, 1.6, 12, null]}, "third": {"300 K": [0.13, 1.2, 7.3, null], "600 K": [0.11, 1.1, 6.9, null], "900 K": [0.1, 0.96, 6.2, null]}}, "undoped_seebeck_coefficient_microvolt_per_K": {"900 K": -520}, "undoped_seebeck_coefficient_with_scattering_by_density_of_states_microvolt_per_K": {"900 K": -735}, "undoped_seebeck_coefficient_by_axis_microvolt_per_K": {"best conducting": {"900 K": -262}, "second": {"900 K": -725}, "third": {"900 K": -764}}, "undoped_conductivity_over_relaxation_time_1e18_per_ohm_m_s": {"900 K": 0.0016}, "undoped_conductivity_over_relaxation_time_by_axis_1e18_per_ohm_m_s": {"best conducting": {"900 K": 0.0022}, "second": {"900 K": 0.0016}, "third": {"900 K": 0.00097}}, "undoped_carriers_of_each_sign_per_cm3": {"900 K": 9300000000000000.0}, "fermi_level_above_the_conduction_band_bottom_eV": {"300 K": [-0.01, 0.1, 0.39, null], "600 K": [-0.08, 0.07, 0.38, null], "900 K": [-0.17, 0.03, 0.35, null]}, "conductivity_mass_in_electron_masses": {"300 K": [0.16, 0.17, 0.25, null], "600 K": [0.18, 0.19, 0.26, null], "900 K": [0.19, 0.2, 0.27, null]}, "seebeck_mass_in_electron_masses": {"300 K": [0.16, 0.16, 0.2, null], "600 K": [0.16, 0.17, 0.22, null], "900 K": [0.17, 0.18, 0.24, null]}, "highest_power_factor_over_relaxation_time_1e10_W_per_m_K2_s": {"300 K": 1.6, "600 K": 5.3, "900 K": 13}, "doping_at_that_power_factor_per_cm3": {"300 K": 6e+18, "600 K": 2e+20, "900 K": 2e+20}, "seebeck_coefficient_at_that_power_factor_microvolt_per_K": {"300 K": -130, "600 K": -56, "900 K": -84}, "with_a_coefficient_of_at_least_100_microvolt_per_K": {"highest_power_factor_over_relaxation_time_1e10_W_per_m_K2_s": {"600 K": 4.3, "900 K": 9.1}, "doping_at_that_power_factor_per_cm3": {"600 K": 2e+19, "900 K": 8e+19}, "seebeck_coefficient_at_that_power_factor_microvolt_per_K": {"600 K": -134, "900 K": -101}}, "gap_of_these_bands_eV": 1.36}, "ground_state": {"method": "r²SCAN+rVV10", "program": "dft", "energy_above_hull_meV_per_atom": 34, "magnetic_order": "none"}, "notes_on_the_results": {"notes": ["The bands are r²SCAN's, corrected by a fit to HSE06's own levels at 55 k-points. Near the edges the fit misses a point that is left out of it by about 1 meV, on average.", "The bands have a gap of 1.36 eV, against a gap of 0.93 eV in r²SCAN with spin–orbit coupling.", "Within 0.3 eV of their bottom, the conduction bands have minima at Γ (one valley).", "The undoped values hang on the gap, and the coefficient above all on the assumption that electrons and holes have the same relaxation time. At 900 K they hold only for a perfect crystal, since a real one's defects can outnumber so few carriers. At 900 K the coefficient can be tens of μV/K off, since the sums count no state over 18 kT from the Fermi level. At 300 and 600 K the gap is too wide for the sums to give them.", "A null Seebeck coefficient at one doping is where the Fermi level would lie over 0.5 eV beyond the gap, which wasn't calculated.", "The highest power factor is sought among the dopings of 10¹⁷ to 10²¹ per cm³ that give the coefficient the carriers' own sign, and leave the Fermi level within 0.5 eV of the gap. At 600 and 900 K it is still rising at one of those limits. At 600 and 900 K its coefficient is under 100 μV/K in size, so the carriers' own conduction of heat would leave a poor thermoelectric.", "The remaining notes are on the crystal's structure and ground state.", "At its size, the gap in r²SCAN+rVV10 is typically 20 to 40% too narrow, by our tests, and can be under half the real one."]}, "run_times": {"this_property": ["r²SCAN single point, 2 runs (7 atoms): 17 s (225 k-points) and 18 s (60 k-points) on 4 vCPUs (Intel Xeon).", "r²SCAN single point with band energies (7 atoms, 128 k-points, bands at 181 k-points): 18 s on 16 vCPUs (Intel Xeon).", "r²SCAN single point with band energies (7 atoms, 128 k-points, bands at 15 k-points): 33 s on 4 vCPUs (Intel Xeon).", "r²SCAN+SOC single point with band energies, 6 runs (7 atoms, 96 k-points): from 8 s (bands at 5 k-points) to 36 s (bands at 131 k-points) on 16 vCPUs, summing to 2.4 min.", "Gaussian-process model of a hybrid's correction to the bands, 3 runs: 2 s each on 4 vCPUs (AMD EPYC), summing to 6 s.", "HSE06+SOC single point with band energies, 2 runs (7 atoms, 16 k-points, light settings): 92 s (bands at 28 k-points) and 3.0 min (bands at 20 k-points) on 16 vCPUs.", "BoltzTraP2, band interpolation and Boltzmann transport (7 atoms, 14 bands, 408 irreducible k-points): 37 s on 4 vCPUs (AMD EPYC).", "BoltzTraP2, band interpolation and search for valleys (7 atoms, 14 bands, 408 irreducible k-points): 23 s on 4 vCPUs (AMD EPYC).", "Together these used 2.1 vCPU-hours."]}}